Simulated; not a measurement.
{"formula": "Ca2PtGa10", "space_group": "I4/mmm", "property": "relaxed structure and formation energy", "method": {"name": "r²SCAN", "program": "dft", "known_error": "On alloys and other crystals with few anions or none in our tests, it missed measured formation enthalpies by 0.05 eV per atom and volumes by 1.5% on average. Its competing phases and elements may have used any of our builds. Put on one zero, their energies agreed within 0.13 meV per atom in nine of ten, but about one magnetic run in fifty ended in another state."}, "notes": ["A learned potential took the relaxation's first steps, and DFT finished it. No distortion of lower symmetry was looked for, except any that an order of spins or orbitals brings, so the crystal may be unstable against one.", "The values with spin–orbit coupling rest on a further run, with no atom moved. All the others leave it out.", "The hull is built from a list of measured and predicted phases of these elements, in the same method. Most of those were relaxed by a learned potential and then loosely by DFT, which in a few left the potential's cell as it was.", "In our tests the cohesive energies of 22 transition metals missed by 0.4 eV per atom on average, and a compound carries its elements' errors in proportion.", "The states at the Fermi level are averaged over about 0.1 eV.", "A label such as Ga1 counts that element's sites, in the structure's order.", "The formation energy is relative to fcc Ca, fcc Pt and α-Ga.", "Our list of phases has no other structure of this formula, so none was compared."], "values": {"formation_energy_eV_per_atom": -0.485, "energy_above_hull_meV_per_atom": 0, "cohesive_energy_eV_per_atom": 3.43, "band_gap_eV": 0.0, "states_at_fermi_level_per_eV_per_atom": 0.26, "unenhanced_sommerfeld_coefficient_mJ_per_K2_per_mol_of_atoms": 0.62, "density_g_per_cm3": 6.47, "volume_Å3_per_atom": 19.2, "magnetic_order": "none", "formation_energy_with_spin_orbit_eV_per_atom": -0.482, "band_gap_with_spin_orbit_eV": 0.0, "states_at_fermi_level_with_spin_orbit_per_eV_per_atom": 0.26, "dimensions_of_bonding": 3, "is_polar": false, "nearest_neighbours_Å": {"Ga–Ga": 2.44, "Pt–Ga": 2.57, "Ca–Ga": 3.2}, "neighbours": {"Ca": "16 Ga at 3.20 to 3.58 Å", "Pt": "8 Ga at 2.57 Å [cube]", "Ga1": "8 Ga (4 at 2.60 and 4 at 3.02 Å) and 4 Ca at 3.58 Å [distorted cuboctahedron]", "Ga2": "5 Ga (1 at 2.44 and 4 at 2.60 Å) and 4 Ca at 3.33 Å", "Ga3": "5 Ga (1 at 2.44 and 4 at 2.61 Å) and 4 Ca at 3.20 Å", "Ga4": "2 Pt at 2.57 Å, 7 Ga (2 at 2.61, 1 at 2.84 and 4 at 3.02 Å) and 2 Ca at 3.31 Å"}, "shortest_distances_of_other_pairs_Å": {"Ca–Pt": 3.95}, "lowest_mixture_of_other_formulas": [{"formula": "CaPtGa6", "space_group": "P4/mmm", "share_of_atoms": 0.615, "formation_energy_eV_per_atom": -0.517, "structure_is_from": "OQMD"}, {"formula": "CaGa4", "space_group": "I4/mmm", "share_of_atoms": 0.385, "formation_energy_eV_per_atom": -0.422, "structure_is_from": "the Materials Project"}], "energy_above_that_mixture_meV_per_atom": -5}, "structure": {"cell": {"a": 4.277, "c": 27.288}, "sites": [["Ca", "4e", 0, 0, 0.1447], ["Pt", "2a", 0, 0, 0], ["Ga", "4d", 0, 0.5, 0.25], ["Ga", "4e", 0, 0, 0.304], ["Ga", "4e", 0, 0, 0.3935], ["Ga", "8g", 0, 0.5, 0.052]], "relaxed_in": "r²SCAN", "before_relaxation": {"source": "a guess, made by putting other elements into another crystal's structure, and relaxing or resizing it with learned potentials", "space_group": "I4/mmm", "cell": {"a": 4.3, "c": 26.987}, "sites": [["Ca", "4e", 0, 0, 0.1443], ["Pt", "2a", 0, 0, 0], ["Ga", "4d", 0, 0.5, 0.25], ["Ga", "4e", 0, 0, 0.3041], ["Ga", "4e", 0, 0, 0.394], ["Ga", "8g", 0, 0.5, 0.0518]]}}, "notes_on_the_results": {"notes": ["The relaxed crystal is itself among the listed phases, one built by analogy with a form of La₂NiGa₁₀.", "No moments survive from a start with parallel spins."]}, "run_times": {"relaxation_and_ground_state": ["The learned potential PET-MAD, first guess at the structure, which DFT may not use (13 atoms): 9 s on 4 vCPUs (AMD EPYC).", "r²SCAN single point, 4 runs (13 atoms): from 12 s (128 k-points, light settings) to 27 s (400 k-points) on 4 vCPUs (AMD EPYC), summing to 76 s.", "r²SCAN relaxation (13 atoms, 144 k-points, 6 steps): 9 s on 16 vCPUs (AMD EPYC).", "r²SCAN single point with band energies (13 atoms, 243 k-points, bands at 127 k-points): 16 s on 16 vCPUs (AMD EPYC).", "r²SCAN single point with density of states (13 atoms, 147 k-points, 1,176-point k-mesh for the density of states): 11 s on 16 vCPUs (AMD EPYC).", "r²SCAN+SOC single point with density of states (13 atoms, 147 k-points, 1,176-point k-mesh for the density of states): 41 s on 16 vCPUs (AMD EPYC).", "Together these used 26 vCPU-minutes."]}}